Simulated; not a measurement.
{"formula": "Ba3Se2S", "space_group": "Immm", "property": "lattice thermal conductivity", "of": {"temperature_K": 300}, "method": {"name": "the phonons' Boltzmann equation with three-phonon, four-phonon and isotope scattering, and wave-like tunnelling between branches, on forces from r²SCAN+rVV10", "program": "The DFT code, phono3py 4.13 and FourPhonon 1.3, with our own scripts for the force constants", "known_error": "In our test of r²SCAN near 300 K on 44 crystals that are bonded in three dimensions, it lay typically 13% above single crystals' measured values and 50% above polycrystals', and one in ten was off by a factor of 2."}, "notes": ["Se and S are ordered here on sites with like surroundings, over which a real sample may mix them at random. The conductivity is the ordered model's. Scattering by disorder is left out, so the disordered alloy's may be several times lower, above all where it mixes unlike masses.", "The conductivity is a mean over directions, for the perfect lattice as it is at 0 K, whether or not that survives to this temperature.", "The force constants were fitted to the forces in 156 randomly displaced supercells, with Born charges found by perturbation theory with r²SCAN.", "The strongest bonds set the cubic forces' share, which says little of a loosely held atom.", "The carriers' medians are weighted by the heat that each mode carries, and that of the free path needn't be the product of the other two. These medians follow whichever modes still carry the heat, so more scattering can raise them.", "Branches are counted from the lowest at each wavevector.", "The phonons' mesh has 2,210 wavevectors, and a listed mode's share of the heat is that of all its equivalent wavevectors together. The modes nearest Γ also stand for the longer waves that the mesh misses, so their shares, and those of the lowest frequencies, depend on the mesh.", "Tunnelling between branches is in the conductivity, and is left out of the shares of the heat and of the medians.", "An element's sites are numbered in the order in which the structure lists them.", "Wavevectors q are in the reciprocal axes of the conventional cell.", "The remaining notes are on the crystal's structure and ground state.", "The gap in r²SCAN+rVV10 is typically 20 to 30% too narrow, by our tests."], "structure": {"cell": {"a": 4.618, "b": 6.543, "c": 13.868}, "sites": [["Ba", "2a", 0, 0, 0], ["Ba", "4i", 0, 0, 0.3387], ["Se", "4j", 0.5, 0, 0.1677], ["S", "2d", 0.5, 0, 0.5]], "relaxed_in": "r²SCAN+rVV10", "starting_structure": "a calculated one from the Alexandria database"}, "values": {"conductivity_W_per_m_K": 5.3, "conductivity_by_axis_W_per_m_K": {"a": 5.4, "b": 5.7, "c": 5.0}, "isotopically_pure_conductivity_W_per_m_K": 5.4, "conductivity_in_100_nm_grains_W_per_m_K": 3.3, "conductivity_by_axis_within_one_100_nm_grain_W_per_m_K": {"a": 3.5, "b": 3.6, "c": 3.0}, "frequency_below_which_heat_is_carried_in_100_nm_grains_cm-1": {"50%": 58, "90%": 99}, "percent_of_heat_by_the_lowest_three_branches_in_100_nm_grains": 60, "lattice_thermal_diffusivity_mm2_per_s": 4.6, "isochoric_heat_capacity_MJ_per_m3_K": 1.16, "heat_carriers": {"median_free_path_nm": 37, "median_speed_km_per_s": 1.8, "median_lifetime_ps": 19, "percent_of_heat_capacity_that_carries_half_the_heat": 2.9}, "frequency_below_which_heat_is_carried_cm-1": {"50%": 45, "90%": 90}, "percent_of_heat_by_frequency_cm-1": {"0 to 20": 19, "20 to 40": 25, "40 to 60": 24, "60 to 80": 18, "80 to 100": 9, "100 to 120": 3, "over 120": 3}, "percent_of_heat_by_branch": {"1": 38, "2": 19, "3": 16, "4": 6, "5": 4, "6": 3, "7 to 18": 14}, "modes_that_carry_the_most_heat": [{"branch": 1, "at": "q = (1/17, 1/13, 1/5)", "equivalent_wavevectors": 8, "frequency_cm-1": 14, "speed_km_per_s": 1.9, "lifetime_ps": 300, "percent_of_heat": 2.1}, {"branch": 1, "at": "q = (0, 1/13, 0)", "equivalent_wavevectors": 2, "frequency_cm-1": 7, "speed_km_per_s": 1.8, "lifetime_ps": 850, "percent_of_heat": 1.6}, {"branch": 2, "at": "q = (0, 1/13, 0)", "equivalent_wavevectors": 2, "frequency_cm-1": 7, "speed_km_per_s": 1.9, "lifetime_ps": 850, "percent_of_heat": 1.6}, {"branch": 1, "at": "q = (1/17, 0, 0)", "equivalent_wavevectors": 2, "frequency_cm-1": 8, "speed_km_per_s": 1.8, "lifetime_ps": 770, "percent_of_heat": 1.6}, {"branch": 3, "at": "q = (0, 1/13, 1/5)", "equivalent_wavevectors": 4, "frequency_cm-1": 23, "speed_km_per_s": 3.7, "lifetime_ps": 100, "percent_of_heat": 1.6}, {"branch": 1, "at": "q = (1/17, 0, 1/5)", "equivalent_wavevectors": 4, "frequency_cm-1": 12, "speed_km_per_s": 1.8, "lifetime_ps": 430, "percent_of_heat": 1.6}, {"branch": 2, "at": "q = (1/17, 0, 1/5)", "equivalent_wavevectors": 4, "frequency_cm-1": 12, "speed_km_per_s": 1.9, "lifetime_ps": 370, "percent_of_heat": 1.5}, {"branch": 1, "at": "q = (0, 0, 1/5)", "equivalent_wavevectors": 2, "frequency_cm-1": 9, "speed_km_per_s": 1.9, "lifetime_ps": 550, "percent_of_heat": 1.4}], "heat_capacity_weighted_anharmonic_linewidth_percent_of_frequency": 1.6, "cubic_forces_at_classical_thermal_displacements_percent_of_harmonic": 19, "four_phonon_percent_of_heat_carrying_phonons_scattering": 9, "tunnelling_percent_of_conductivity": 2}, "ground_state": {"method": "r²SCAN+rVV10", "program": "dft", "energy_above_hull_meV_per_atom": 6, "magnetic_order": "none"}, "notes_on_the_results": {"notes": ["The conductivity would be 12% higher without four-phonon scattering, and 1% lower in the relaxation-time approximation.", "Our own correction for the longest sound waves, which phono3py's mesh samples poorly, gives 7% of the conductivity.", "The grains' walls are taken to scatter every phonon. The conductivity in grains includes 0.13 W/(m K) of tunnelling, which was calculated again with the walls' scattering added to the modes' widths. The values by axis within one grain include tunnelling.", "By the fitted force constants, the lowest optical mode at Γ is 70 cm⁻¹, moving the atoms mostly along a, with 89% of its kinetic energy on Ba (89% on Ba2) and 11% on Se; and the lowest mode of the waves that double the cell, at the zone-boundary point q = (0, 0, 1), is 43 cm⁻¹, moving the atoms mostly along b, with 63% of its kinetic energy on Ba (63% on Ba2) and 37% on Se. A mode can be low because its atoms are heavy, so these shares needn't show which atom is held most loosely.", "A separate calculation of its harmonic spectrum, by frozen waves, found no imaginary mode at its own wavevectors."]}, "run_times": {"this_property": ["Drawing of randomly displaced supercells: 1 s on 4 vCPUs (AMD EPYC).", "r²SCAN+rVV10 single point, 64 runs: from 7 s (18 atoms, 18 k-points) to 17 s (30 atoms, 8 k-points) on 16 vCPUs, summing to 11 min.", "r²SCAN+rVV10 single point, 96 runs: from 10 s (18 atoms, 2×2×2 k-mesh) to 27 s (30 atoms, 4 k-points) on 4 vCPUs, summing to 28 min.", "r²SCAN DFPT permittivity and Born charges with their ground state (6 atoms, 64 k-points, further k-points of its own for the field's response): 62 s on 4 vCPUs (AMD EPYC).", "phono3py and FourPhonon, phonon Boltzmann transport with three-phonon scattering and randomly sampled four-phonon processes, after a fit of force constants to given forces (6 atoms, 2,210 three-phonon q-points): 5.1 min on 16 vCPUs (AMD EPYC).", "Together these used 6.2 vCPU-hours."]}}